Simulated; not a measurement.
{"formula": "NdOsSi3", "space_group": "I4mm", "property": "phonon spectrum", "method": {"name": "harmonic phonons by finite displacements in r²SCAN", "program": "Our DFT code for the forces and phonopy 4.13 for the interpolation, with our own scripts for the force constants and sums", "known_error": "In our tests on crystals that r²SCAN makes metals without moments, the entropy at 298 K was typically 2% from the measured one and at worst 13% too low (13 crystals), the highest optical frequency at Γ, without any longitudinal shift, typically 4% and at worst 14% (14), and the zone's boundary wasn't tested."}, "notes": ["The force constants are from frozen waves at 10 distinct wavevectors, on a superlattice that is at least 11 Å across.", "The electrons are smeared by 0.15 eV, which weakens any anomaly that comes from the Fermi surface.", "The sums over the modes are given whether or not the crystal survives to each temperature, and leave out anharmonicity, thermal expansion and the electrons' part.", "The sums also lack the part of the 4f electrons that are held in the core.", "The k-points can move a metal's low modes far: in our tests a denser mesh raised one by half in one metal, and made a large imaginary one real in another.", "An instability that the Fermi surface causes between the calculated wavevectors could be missed, as could a weak one to a uniform strain.", "The Debye temperature is that of a Debye spectrum with the same mean frequency, and can lie far from the usual one, which rests on the sound waves.", "The dispersion's lines are in the reciprocal axes of the conventional cell, and run from Γ up to the wave that doubles the primitive cell. A point with * is interpolated, which is least sure for the lowest branches, and can make a real mode imaginary.", "Wavevectors q are in the reciprocal axes of the conventional cell.", "Our tests of these vibrations against measurement had no crystal with a partly filled 4f shell in the core.", "The values leave out spin–orbit coupling.", "The remaining notes are on the crystal's structure and ground state.", "Nd is calculated as trivalent, with its 4f electrons held in the core, so their moment and levels are left out. Its PAW file is pslibrary's, regenerated with an added f projector that was set by agreement with VASP.", "The ground state's values with spin–orbit coupling are our DFT code's without it, plus the changes that VASP finds in r²SCAN, since our DFT code can't add it with our PAW files that hold 4f electrons in the core."], "values": {"has_imaginary_modes": false, "highest_frequency_cm-1": 445, "optical_frequencies_at_gamma_cm-1": [117, 117, 134, 141, 141, 252, 252, 284, 333, 377, 409, 409], "frequencies_at_zone_boundary_cm-1": {"q = (0, 0, 1)": [77, 77, 92, 92, 110, 130, 130, 151, 248, 248, 288, 307, 388, 407, 407], "q = (1/2, 0, 1/2)": [92, 94, 100, 116, 121, 134, 143, 166, 238, 273, 284, 300, 374, 409, 422], "q = (1/2, 1/2, 0)": [99, 104, 105, 110, 123, 146, 147, 188, 259, 267, 285, 291, 374, 387, 445]}, "dispersion_cm-1": {"(ζ, 0, 0)": {"ζ = 0": [0, 0, 0, 117, 117, 134, 141, 141, 252, 252, 284, 333, 377, 409, 409], "ζ = 1/4*": [55, 56, 94, 116, 121, 129, 138, 158, 246, 264, 281, 317, 375, 410, 418], "ζ = 1/2": [93, 97, 102, 112, 119, 134, 150, 164, 238, 276, 279, 300, 374, 409, 422], "ζ = 3/4*": [84, 97, 98, 104, 115, 130, 141, 151, 241, 259, 286, 299, 380, 408, 415], "ζ = 1": [77, 77, 92, 92, 110, 130, 130, 151, 248, 248, 288, 307, 388, 407, 407]}, "(ζ, ζ, 0)": {"ζ = 0": [0, 0, 0, 117, 117, 134, 141, 141, 252, 252, 284, 333, 377, 409, 409], "ζ = 1/8*": [40, 41, 69, 119, 122, 126, 139, 153, 252, 255, 282, 324, 376, 407, 417], "ζ = 1/4": [71, 76, 111, 120, 123, 126, 135, 169, 256, 262, 281, 304, 376, 401, 431], "ζ = 3/8*": [90, 97, 108, 117, 121, 141, 145, 182, 258, 266, 286, 289, 375, 392, 441], "ζ = 1/2": [99, 104, 105, 110, 123, 146, 147, 188, 259, 267, 285, 291, 374, 387, 445]}, "(0, 0, ζ)": {"ζ = 0": [0, 0, 0, 117, 117, 134, 141, 141, 252, 252, 284, 333, 377, 409, 409], "ζ = 1/4*": [25, 25, 44, 115, 115, 135, 142, 142, 253, 253, 284, 328, 379, 409, 409], "ζ = 1/2": [47, 47, 83, 109, 109, 136, 141, 141, 254, 254, 285, 318, 384, 409, 409], "ζ = 3/4*": [67, 67, 100, 100, 106, 135, 135, 144, 250, 250, 287, 310, 387, 407, 407], "ζ = 1": [77, 77, 92, 92, 110, 130, 130, 151, 248, 248, 288, 307, 388, 407, 407]}}, "density_of_states": {"bin_width_cm-1": 25, "percent_of_modes": [0, 1, 3, 10, 20, 13, 6, 1, 0, 3, 10, 11, 3, 0, 3, 6, 7, 4]}, "mean_frequency_cm-1": 216, "mean_frequency_by_element_cm-1": {"Nd": 111, "Os": 151, "Si": 273}, "debye_temperature_of_the_mean_frequency_K": 415, "widest_gap_cm-1": 49, "branch_groups": [{"branches": 8, "range_cm-1": [0, 188], "kinetic_energy_percent": {"Nd": 36, "Os": 32, "Si": 32}}, {"branches": 4, "range_cm-1": [237, 333], "kinetic_energy_percent": {"Si": 93}}, {"branches": 3, "range_cm-1": [373, 445], "kinetic_energy_percent": {"Si": 92}}], "zero_point_energy_meV_per_atom": 40.3, "vibrational_free_energy_meV_per_atom": {"50 K": 40, "100 K": 37, "200 K": 21, "298 K": -4, "600 K": -124, "1000 K": -341}, "vibrational_entropy_J_per_K_mol_atoms": {"50 K": 2.5, "100 K": 9.0, "200 K": 20.6, "298 K": 29.1, "600 K": 45.5, "1000 K": 58.1}, "isochoric_heat_capacity_J_per_K_mol_atoms": {"50 K": 5.9, "100 K": 13.1, "200 K": 19.9, "298 K": 22.4, "600 K": 24.2, "1000 K": 24.7}, "isochoric_specific_heat_at_298_K_J_per_g_K": 0.267, "mean_on_site_force_constant_N_per_m": {"Nd": 116, "Os": 337, "Si": 142}, "rms_displacement_along_one_axis_at_298_K_Å": {"Nd": 0.073, "Os": 0.058, "Si": 0.088}, "rms_displacement_along_one_axis_at_0_K_Å": {"Nd": 0.034, "Os": 0.027, "Si": 0.052}, "rms_displacement_by_axis_at_298_K_Å": {"Nd": {"c": 0.074, "perpendicular to c": 0.073}, "Os": {"c": 0.058, "perpendicular to c": 0.059}, "Si": {"c": 0.074, "perpendicular to c": 0.095}}}, "structure": {"cell": {"a": 4.241, "c": 9.942}, "sites": [["Nd", "2a", 0, 0, 0], ["Os", "2a", 0, 0, 0.3434], ["Si", "2a", 0, 0, 0.5786], ["Si", "4b", 0, 0.5, 0.2376]], "relaxed_in": "r²SCAN", "starting_structure": "a calculated one from the Materials Project"}, "ground_state": {"method": "r²SCAN", "program": "our DFT code", "energy_above_hull_meV_per_atom": 17, "magnetic_order_without_4f_moments": "none"}, "notes_on_the_results": {"notes": ["The zone's boundary is listed only where a wave doubles the cell. The softest mode there has 44% of its kinetic energy on Nd, 32% on Os and 24% on Si, and moves the atoms mostly perpendicular to c. Si moves furthest."]}, "run_times": {"this_property": ["Our DFT code, r²SCAN single point (5 atoms, 1,152 k-points): 28 s on 4 vCPUs (Intel Xeon).", "Our DFT code, r²SCAN single point, 58 runs: from 21 s (5 atoms, 1,152 k-points) to 2.2 min (20 atoms, 288 k-points) on 16 vCPUs, summing to 67 min.", "phonopy, phonon spectrum and thermal properties from given force constants (5 atoms): 2 s on 4 vCPUs (AMD EPYC).", "phonopy, phonon density of states from given force constants (5 atoms): 2 s on 4 vCPUs (AMD EPYC).", "phonopy, phonon dispersion from given force constants (5 atoms): 2 s on 4 vCPUs (AMD EPYC).", "Together these used 18 vCPU-hours."]}}